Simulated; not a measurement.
{"material": "amorphous Si₄₂Hf₃₂Ge₂₆ oxide", "nominal_atomic_percent": {"Ge": 8.67, "Hf": 10.67, "O": 66.67, "Si": 14.0}, "how_its_cells_were_made": "The learned potential PET-MAD-S 1.6 cooled 6 melts of about 100 atoms (starting temperature 4200 to 4500 K) at 92 to 99 K/ps, with its pressure corrected to DFT's, to 45% of their starting temperature, and then to 300 K in a few ps. VASP, in r²SCAN+rVV10 without spin, then relaxed each glass's atoms and volume at 0 K. Springs kept the hot anions from pairing. So fast a quench leaves more disorder than a real glass has, and the composition may really crystallise or unmix.", "cells": 6, "density": {"method": "The volume that VASP's r²SCAN+rVV10 gave after the learned potential's quench.", "known_error": "It was 4% from the measured density (root mean square) in 45 oxide glasses and dense films.", "caution": "Some of these results are doubtful; see the notes after them.", "g_per_cm3": 4.63, "notes_on_the_results": {"caution": ["In cell 3, 7.3% of the volume lies over 2.2 Å from any atom, where another cell of this glass has 1%. Such holes can put the density, the conductivity and the dielectric constants far under a dense film's."]}}, "thermal_conductivity": {"method": "Calculated by the harmonic theory of Allen and Feldman, in r²SCAN+rVV10 without spin, by our plane-wave PAW DFT code. That relaxed each cell's atoms again at its volume, to 0.003 eV/Å, and found its force constants by perturbation theory, at 500 eV and Γ. They were interpolated to 4×4×4 wavevectors, with the long-ranged forces of the Born charges. A mode's diffusivity sums its couplings to the others by the heat flux, and we gave that sum's delta function a Gaussian's standard deviation of 1.2 to 1.4 meV, which is four spacings of the lower half of the modes. The modes have Bose–Einstein statistics, and the structure is frozen at every temperature. Anharmonicity, the long free paths of sound waves, any electrons' heat and a film's interfaces are left out.", "known_error": "It usually reads low, and it failed its check on films. For about 55 bulk oxide glasses at room temperature, it gave a median 0.8 of the measured value, and 0.65 to 1.1 for eight in ten. About a quarter of those were measured as diffusivities, which we multiplied by our own heat capacities. For 19 oxide and nitride films the median was 0.8 too, but that range was 0.5 to 1.6, and it predicted the changes between one laboratory's films no better than assuming none. In–Zn and In–Ga–Zn oxides read 0.45 to 0.75, and no oxide of Hf or Zr could be checked. Other temperatures are nearly unchecked, and the cold values can be much lower still, as Si₃N₄'s was at 100 K.", "numerical_tests": "In tests on three to fourteen oxide cells each, other k-points, a higher cutoff or HSE06 moved the value at 300 K by under 2%. Twice the atoms moved Al₂O₃'s by 2%, and SiO₂'s by −1 ± 8%. VASP's force constants, with our own sum, agreed within 3% in two cells.", "cautions": ["Some of these results are doubtful; see the notes after them."], "at_300_k_w_per_m_k": 0.563, "its_standard_error_over_the_cells": 0.01, "by_cell_at_300_k_w_per_m_k": {"1": 0.566, "2": 0.527, "3": 0.546, "4": 0.543, "5": 0.582, "6": 0.616}, "thermal_diffusivity_at_300_k_mm2_per_s": 0.29, "by_temperature_w_per_m_k": {"100 K": 0.324, "150 K": 0.419, "200 K": 0.483, "250 K": 0.529, "300 K": 0.563, "400 K": 0.612, "500 K": 0.642, "600 K": 0.662}, "notes_on_the_results": {"cautions": ["In cells 1 and 3, some interpolated modes away from Γ are imaginary, and are left out."]}}, "minimum_thermal_conductivity": {"method": "Cahill and Pohl's formula, for comparison, with the speeds of sound from Voigt's averages of VASP's r²SCAN+rVV10 elastic constants. For those a learned potential proposed how the ions follow a strain.", "known_error": "For about 75 oxides and nitrides, the value at 300 K was a median 1.0 times the measured one, and 0.7 to 1.6 for eight in ten. Such cells' Young's moduli average about a fifth under the measured ones, so the speeds are probably a tenth low.", "longitudinal_and_transverse_speeds_km_per_s": [4.18, 2.37], "at_300_k_w_per_m_k": 0.79, "at_high_temperature_w_per_m_k": 0.85}, "thermodynamics": {"method": "Our harmonic sums over the same r²SCAN+rVV10 modes of our DFT code, at constant volume.", "known_error": "They weren't checked against measurements. They leave out anharmonicity, expansion, the glass transition and the configurational entropy.", "heat_capacity_j_per_g_k": {"100 K": 0.173, "150 K": 0.256, "200 K": 0.323, "250 K": 0.377, "300 K": 0.42, "400 K": 0.482, "500 K": 0.522, "600 K": 0.548}, "vibrational_entropy_at_300_k_j_per_k_and_mole_of_atoms": 17.8, "zero_point_energy_mev_per_atom": 85.8}, "vibrations": {"method": "Our sums over the same harmonic r²SCAN+rVV10 modes and Allen–Feldman diffusivities of our DFT code, with the cells pooled. A participation ratio is 1 where all atoms share a mode's energy equally.", "known_error": "They weren't checked against measurements. In four cells of various glasses, VASP's wavenumbers agreed within about 5 cm⁻¹ (root mean square). So small a cell describes the lowest band poorly, and overstates a localised mode's participation ratio.", "columns": ["per cent of the modes", "their mean diffusivity in mm²/s", "per cent of the conductivity at 300 K", "their mean participation ratio at Γ", "per cent of the infrared intensity at Γ, by the Born charges of every cell"], "by_wavenumber_per_cm": {"0 to 100": [9.2, 0.582, 27.2, 0.25, 0.3], "100 to 200": [15.6, 0.378, 28.9, 0.37, 2.2], "200 to 300": [14.2, 0.279, 18.1, 0.39, 5.3], "300 to 400": [12.1, 0.195, 9.7, 0.33, 7.4], "400 to 500": [10.7, 0.18, 6.8, 0.29, 10.0], "500 to 600": [7.5, 0.136, 3.1, 0.19, 7.8], "600 to 700": [6.9, 0.111, 1.9, 0.17, 7.5], "700 to 800": [5.1, 0.095, 0.9, 0.13, 8.3], "800 to 900": [5.1, 0.118, 0.9, 0.11, 12.6], "900 to 1000": [5.7, 0.162, 1.0, 0.13, 18.0], "1000 to 1100": [5.6, 0.22, 1.1, 0.13, 15.4], "1100 to 1200": [2.2, 0.162, 0.2, 0.07, 4.8], "1200 to 1300": [0.2, 0.047, 0.0, 0.02, 0.3]}}, "dielectric_response": {"method": "Perturbation theory in r²SCAN+rVV10 by our DFT code, on a shifted 2×2×2 mesh, with the ions' part from the harmonic modes at Γ. One soft mode can dominate that part in a cell, so these are medians over every cell.", "known_error": "These weren't themselves checked against measurements. In 356 oxide cells both constants were a median 2% above those of a method in VASP, whose static constant erred by about 25% against measured oxides. That one was 1.6 to 1.8 times too high for five of nine films with much La or Zr, and only 0.4 to 0.6 of the four highest measured constants, those of Nb₂O₅, SrTa₂O₆, LaLuO₃ and a bismuth borate.", "electronic_dielectric_constant": 2.85, "static_dielectric_constant": 7.25, "mean_born_charges_e": {"Ge": 3.34, "Hf": 4.4, "O": -1.86, "Si": 3.4}}, "run_times": ["r²SCAN+rVV10 relaxation, perturbation theory with a field and Allen–Feldman sums in our DFT code, 6 runs (96 to 102 atoms): 450 to 748 s each on 16 vCPUs (AMD EPYC)."]}